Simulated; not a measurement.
{"formula": "Sr3AsN", "space_group": "Pnma", "property": "Bader charges", "method": {"name": "r²SCAN+rVV10, with Bader's analysis of the density", "program": "our DFT code", "known_error": "In our tests on over 100 crystals, our DFT code's and VASP's mean charges of an element differed by 0.01 e in the median, and by about 0.3 e at most, in perchlorates, where our DFT code's match a calculation with all the electrons."}, "notes": ["A Bader charge is not an oxidation state: in a salt it's usually smaller, and in an alloy it also counts how the atoms share the space.", "Our own script averages the atoms' charges, and gives any maximum of the density on a bond between two like atoms of a non-metal or metalloid to those atoms.", "The remaining notes are on the crystal's structure and ground state.", "The gap in r²SCAN+rVV10 is typically 20 to 30% too narrow, by our tests."], "structure": {"cell": {"a": 7.204, "b": 10.139, "c": 7.126}, "sites": [["Sr", "4c", 0.0159, 0.25, 0.0636], ["Sr", "8d", 0.21, 0.0336, 0.7096], ["As", "4c", 0.4642, 0.25, 0.9929], ["N", "4a", 0, 0, 0]], "relaxed_in": "r²SCAN+rVV10", "starting_structure": "a calculated one from the Open Quantum Materials Database"}, "values": {"mean_charges_e": {"Sr": 1.37, "As": -2.07, "N": -2.04}, "mean_basin_volumes_Å3": {"Sr": 20.4, "As": 48.0, "N": 21.1}}, "ground_state": {"method": "r²SCAN+rVV10", "program": "our DFT code", "energy_above_hull_meV_per_atom": 0, "magnetic_order": "none"}, "notes_on_the_results": {"notes": ["The remaining notes are on the crystal's structure and ground state.", "An estimate puts this formula's other structure higher. It rests on a stored DFT result in VASP's r²SCAN+rVV10, shifted by a fit to the scale of our DFT code's r²SCAN+rVV10. Only the shift depends on a structure that a learned potential relaxed."]}, "run_times": {"this_property": ["Our DFT code, r²SCAN+rVV10 single point with Bader charges (20 atoms, 90 k-points): 15 s on 16 vCPUs (AMD EPYC)."]}}